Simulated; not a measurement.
{"formula": "Rb3Tb3ZrS8", "space_group": "R-3m", "property": "band gap", "method": {"name": "HSE06, without phonons or spin–orbit coupling", "program": "our DFT code", "known_error": "In our tests on six semiconductors with 4f electrons in the core, HSE06's gap was narrower than the measured one, mostly an edge of absorption, by 0.35 eV on average and by up to 0.6."}, "notes": ["Real 4f levels can lie within the gap, and absorb light below it.", "The remaining notes are on the crystal's structure and ground state.", "Tb is calculated as trivalent, with its 4f electrons held in the core, so their moment and levels are left out. Its PAW file is pslibrary's, regenerated with an added f projector that was set by agreement with VASP."], "values": {"band_gap_eV": 2.72, "gap_type": "direct", "valence_top_at": "Γ", "conduction_bottom_at": "Γ", "least_direct_gap_eV": 2.72}, "structure": {"cell": {"a": 7.926, "c": 23.209}, "sites": [["Rb", "9d", 0.5, 0, 0.5], ["Tb", "9e", 0.5, 0, 0], ["Zr", "3a", 0, 0, 0], ["S", "6c", 0, 0, 0.2687], ["S", "18h", 0.1581, 0.8419, 0.0622]], "relaxed_in": "r²SCAN+rVV10", "starting_structure": "a calculated one from the Alexandria database"}, "ground_state": {"method": "r²SCAN+rVV10", "program": "our DFT code", "energy_above_hull_meV_per_atom": 2, "band_gap_eV": 2.14, "magnetic_order_without_4f_moments": "none"}, "run_times": {"this_property": ["Our DFT code, HSE06 single point with band energies (15 atoms, 25 k-points, bands at 4 k-points): 69 s on 16 vCPUs (AMD EPYC)."]}}